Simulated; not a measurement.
{"formula": "Zn3P2S8", "space_group": "P-4n2", "property": "elastic stiffness", "method": {"name": "r²SCAN, from the stresses under strains of about 1% with the atoms relaxed, at 0 K", "program": "dft", "known_error": "In our tests of r²SCAN on semiconductors and insulators without moments, the bulk modulus was typically 6% from the measured one (167 crystals), and the shear modulus 4%, mostly too high (57)."}, "notes": ["The constants are the independent ones, in Voigt's notation, with x along a and y in the plane of a and b.", "The first three moduli are a polycrystal's, as Hill's means of Reuss's and Voigt's bounds, and they give the sound speeds and the Debye temperature. The hydrostatic bulk modulus is a single crystal's, in the limit of zero pressure. The minimum conductivity is Cahill's estimate of what vibrations alone would carry in the same solid fully disordered, at high temperature, and isn't the crystal's.", "An elastically stable crystal can still have unstable vibrations.", "The remaining notes are on the crystal's structure and ground state.", "The gap in r²SCAN is typically 20 to 30% too narrow, by our tests."], "values": {"bulk_modulus_GPa": 40.6, "shear_modulus_GPa": 22.3, "young_modulus_GPa": 56.6, "poisson_ratio": 0.27, "elastically_stable": true, "elastic_constants_GPa": {"C11": 61.3, "C12": 20.4, "C13": 36.4, "C33": 61.3, "C44": 35.3, "C66": 23.5}, "density_g_per_cm3": 3.06, "hydrostatic_bulk_modulus_GPa": 40.1, "bulk_modulus_bounds_GPa": [40.1, 41.1], "shear_modulus_bounds_GPa": [19.8, 24.9], "universal_anisotropy_index": 1.3, "bulk_over_shear_modulus": 1.82, "young_moduli_along_x_y_z_GPa": [39.6, 39.6, 28.9], "linear_compressibilities_along_x_y_z_per_TPa": [10.6, 10.6, 3.77], "longitudinal_sound_speed_km_per_s": 4.8, "transverse_sound_speed_km_per_s": 2.7, "mean_sound_speed_km_per_s": 3.0, "debye_temperature_K": 322, "minimum_lattice_thermal_conductivity_W_per_m_K": 0.73}, "structure": {"cell": {"a": 7.833, "c": 9.096}, "sites": [["Zn", "2a", 0, 0, 0], ["Zn", "4h", 0, 0.5, 0.0154], ["P", "4f", 0.2423, 0.2577, 0.25], ["S", "8i", 0.0235, 0.7485, 0.8622], ["S", "8i", 0.0312, 0.237, 0.3749]], "relaxed_in": "r²SCAN", "starting_structure": "a measured one from the Crystallography Open Database"}, "ground_state": {"method": "r²SCAN", "program": "dft", "energy_above_hull_meV_per_atom": 0, "magnetic_order": "none"}, "run_times": {"this_property": ["r²SCAN relaxation in a fixed cell for the elastic constants, 5 runs (26 atoms, 36 k-points): from 15 s (3 steps) to 39 s (6 steps) on 16 vCPUs (AMD EPYC), summing to 2.3 min."]}}